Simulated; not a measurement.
{"formula": "Ca3(PO4)2", "space_group": "R-3m", "property": "point defect", "of": {"defect": "S on O's site", "site": ["O", "18h", 0.1602, 0.8398, 0.567]}, "method": {"name": "r²SCAN supercell at one k-point, searched from several starting structures in PBEsol, corrected for its size, and set against HSE06's band edges", "program": "VASP 6.6.1, with our DFT code for the band edges and the permittivity, and pydefect 0.10.1 for the correction"}, "notes": ["An electron that might trap itself beside it wasn't sought. Only the nearest neighbours are listed, so longer bonds may be left out.", "The remaining notes are on the crystal's structure and ground state.", "The measured crystal that matches it was made under high pressure, and may be only metastable at normal pressure.", "A real form can lie above another if it is made at high pressure or temperature. DFT can also misrank two forms, as r²SCAN puts rutile above anatase, and hcp Co above bcc.", "The gap in r²SCAN is typically 20 to 30% too narrow, by our tests."], "caution": "Some of these results are doubtful; see the notes after them.", "values": {"stable_charges": null, "transition_levels": null, "formation_energy_with_fermi_level_at_valence_band_top_eV": null, "formation_energy_with_fermi_level_in_mid_gap_eV": null}, "structure": {"cell": {"a": 5.245, "c": 18.638}, "sites": [["Ca", "3a", 0, 0, 0], ["Ca", "6c", 0, 0, 0.2032], ["P", "6c", 0, 0, 0.4051], ["O", "6c", 0, 0, 0.3233], ["O", "18h", 0.1602, 0.8398, 0.567]], "relaxed_in": "r²SCAN", "starting_structure": "a measured one from the Crystallography Open Database"}, "ground_state": {"method": "r²SCAN", "program": "our DFT code", "energy_above_hull_meV_per_atom": 15, "magnetic_order": "none"}, "notes_on_the_results": {"notes": ["Charges from +2 to −4 were calculated, in a supercell of 78 atoms whose images lie 10.1 Å apart. There, at one mean-value k-point, away from Γ, VASP relaxed 25 defect structures with PBEsol, and then, with r²SCAN, the best at each charge that the defect held. A relaxation stops, often at its first step in the second functional, once it is predicted to gain under 4 meV more in the first or 8 meV in the second, and that gain is counted. One that runs out of steps may have up to 50 meV left. The size correction (after Kumagai and Oba) uses a static permittivity of 9 to 35 by axis. Of two sites it is on the one that is lowest at a charge of 0, by 0.16 eV in PBEsol. Its other charges were started only there, and on another site its levels may differ.", "The band edges are HSE06's, by our DFT code, 7.5 eV apart. Aligned by the mean electrostatic potential, HSE06's valence-band top lies 0.82 eV below r²SCAN's, and its conduction-band bottom 0.34 eV above r²SCAN's, whose gap is 6.32 eV with the supercell's settings. Unless it is said below, a deep level stays put while those edges move, so its depth changes by that edge's shift.", "The defect's levels aren't settled, since at a charge of −4 the whole cell rearranged. Started from the same rearrangement, the perfect supercell gains nothing that matters in PBEsol, so the rearrangement is the defect's own, and reaches too far for this cell.", "The study goes on without counting those runs of the defect, so none of the numbers below is settled. As the Fermi level rises through the gap, the defect's charge goes from +2 to 0, then −2, then −3, then −4. (+2/0) lies 1.73 eV above the valence-band top and 5.76 eV below the conduction-band bottom. It takes more than one electron at once (negative U), and there the charge +1 lies 0.18 eV higher. (0/−2) lies 6.33 eV above the valence-band top and 1.16 eV below the conduction-band bottom. It takes more than one electron at once (negative U), and there the charge −1 lies 0.76 eV higher. (−2/−3) lies 7.20 eV above the valence-band top and 0.28 eV below the conduction-band bottom. (−3/−4) lies 7.38 eV above the valence-band top and 0.10 eV below the conduction-band bottom.", "At a charge of 0, it has 1 P at 1.98 Å and 4 Ca at 2.65 to 2.85 Å, where O had 1 P at 1.55 Å and 4 Ca at 2.43 to 2.68 Å, and lies 0.3 Å off the site. At a charge of +2, it has 1 O at 1.70 Å, where O had 1 P at 1.55 Å (of which 1 P is now 2.09 Å away), and lies 1.0 Å off the site. At a charge of −2, it has 1 P at 2.12 Å and 4 Ca at 2.65 to 2.71 Å, where O had 1 P at 1.55 Å and 4 Ca at 2.43 to 2.68 Å, and 2 O atoms have moved 0.7 to 0.8 Å off their sites. At a charge of −3, with one unpaired electron and 31% of the atoms' spin on one P, it has 1 P at 2.23 Å and 4 Ca at 2.59 to 2.73 Å, where O had 1 P at 1.55 Å and 4 Ca at 2.43 to 2.68 Å, and one O atom has moved 1.0 Å off its site. At a charge of −4, it has 4 Ca at 2.51 to 2.60 Å, 1 P at 2.55 Å and 4 O at 2.76 to 3.01 Å, where O had 1 P at 1.55 Å, 4 Ca at 2.43 to 2.68 Å and 4 O at 2.51 to 2.72 Å, and lies 0.3 Å off the site, and 2 O atoms have moved 0.7 to 0.9 Å off their sites.", "Formation energy, not settled: 3.20 eV with the Fermi level in mid-gap (−0.25 eV at the valence-band top and 0.50 eV at the conduction-band bottom), under the conditions of growth that favour the defect most, with chemical potentials, counted from the elements at 0 K, of −0.71 eV for S and −2.02 eV for O, in equilibrium with solid Ca₂P₂O₇ and solid Ca₁₀(PO₄)₆S from the Materials Project. Where the energy is below zero, the defect would form until it had moved the Fermi level.", "At a charge of +2 the defect can capture an electron from the conduction-band bottom, which frees 5.57 eV. Its luminescence isn't settled, since its levels aren't, so these numbers are only for information. The atoms then move, by 5.0 amu^½ Å in mass-weighted distance, and give 3.09 eV to phonons, so the emission peaks at 2.49 eV. Of that relaxation, 0.57 eV is the correction for the cell's size, mostly for the ions' polarisation beyond it. The motion and its forces are only those within the cell. By the forces that set off that motion, the phonons' mean energy is 66 meV, and so the Huang–Rhys factor is 46. That makes the band 1.07 eV wide at half its height in the cold, and 1.15 eV at 300 K. The two states' parabolas cross 0.50 eV up, which is the classical barrier to capture without light. Any error in HSE06's gap passes into these energies. This capture is at the level (+2/+1), 1.91 eV above the valence-band top and 5.57 eV below the conduction-band bottom. That isn't among the levels above, since the state at a charge of +1 misses being stable by 0.18 eV where it comes nearest. In that state, with one unpaired electron and 79% of the atoms' spin on one S and one O, it has 1 P at 2.03 Å and 3 Ca at 2.66 to 2.85 Å, where O had 1 P at 1.55 Å and 3 Ca at 2.43 to 2.68 Å, and lies 0.5 Å off the site.", "At a charge of −3 and −4 at least one starting structure didn't settle, or rearranged the whole cell, and is left out. That near the conduction-band bottom, and at so high a charge, (−2/−3) and (−3/−4) may not lie in the gap at all, given the error of the correction for the cell's size.", "These further numbers aren't settled. Another state at a charge of −4 isn't counted, since the whole cell rearranged. If it is counted, then by r²SCAN's own states, at +2, +1, 0, −1, −2, −3 and −4, (−2/−4) lies 0.37 eV below the conduction-band bottom.", "The remaining notes are on the crystal's structure and ground state.", "The crystal lies 15 meV per atom above another structure of this formula, one from the Materials Project in space group R3."], "on_the_method": {"known_error": "This sort of defect wasn't checked systematically, but donors' levels deeper than 0.1 eV were 0.4 eV from measured ones on average, and anion vacancies' 0.6 eV; formation energies were 0.5 eV off for Schottky and Frenkel pairs, nearly all in halides, and a like calculation of neutral oxygen vacancies was 0.8 eV off."}}, "run_times": {"this_property": ["Our DFT code, r²SCAN single point (13 atoms, 108 k-points): 6 s on 4 vCPUs (Intel Xeon).", "Our DFT code, HSE06 single point with band energies (13 atoms, 36 k-points, bands at 1 k-point): 14 s on 16 vCPUs (AMD EPYC).", "Our DFT code, r²SCAN single point with band energies (13 atoms, 196 k-points, bands at 4 k-points): 7 s on 4 vCPUs (Intel Xeon).", "Our DFT code, r²SCAN DFPT Γ-point phonons, permittivity and Born charges with their ground state (13 atoms, 108 k-points, further k-points of its own for the field's response): 18 s on 16 vCPUs (AMD EPYC).", "pydefect, finite-size charge corrections, 30 runs: 2 to 3 s each on 4 vCPUs, summing to 67 s.", "Its runs, timed or not, include those on the perfect crystal, and any on an element, but not those behind its hull of competing phases."]}}